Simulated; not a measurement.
{"formula": "MgTi2O4", "space_group": "I4_1/a", "property": "core-level binding energy in X-ray photoemission", "of": {"line": "Mg 2p3/2"}, "method": {"name": "r²SCAN+U (U = 1.4 eV on Ti) without the valence electrons' spin–orbit coupling, with a core electron taken out of one atom in a supercell of 56 atoms, and the valence electrons relaxed (ΔSCF)", "program": "dft", "known_error": "We have set no line with a U against a measurement. Without one, r²SCAN's own energies in crystals with a gap were usually too high, by up to 1.3 eV for a 1s line and 3.8 for others."}, "notes": ["The spins were started in the crystal's antiferromagnetic order.", "Counted from the valence band's top, an energy tells as much of that top as of the atom's charge, and a spectrum that is counted from the Fermi level would lie higher.", "The energies are the calculation's own, with no measured line to set their scale. In the supercell, the DFT code's search for a lower state of the electrons was off. Satellites, vibrations and surfaces are left out.", "The remaining notes are on the crystal's structure and ground state.", "r²SCAN+U can choose the wrong magnetic order, or give one to a crystal that really has none.", "A U can give moments to a compound with one d electron that really has none, as it does the metal SrVO₃, and VO₂, whose ions really pair.", "With a U, an order of the d orbitals can distort a crystal far more than it really does."], "structure": {"origin_choice": 2, "cell": {"a": 6.038, "c": 8.625}, "sites": [["Mg", "4a", 0, 0.25, 0.125], ["Ti", "8d", 0, 0, 0.5], ["O", "16f", 0.0116, 0.0211, 0.7442]], "relaxed_in": "r²SCAN+U (U = 1.4 eV on Ti)", "starting_structure": "a calculated one from the Materials Project"}, "values": {"binding_energy_from_the_valence_band_top_eV": 51.84, "counted_from": "the valence band's top"}, "ground_state": {"method": "r²SCAN+U", "program": "dft", "energy_above_hull_meV_per_atom": 0, "magnetic_order": "antiferromagnetic"}, "notes_on_the_results": {"notes": ["The hole leaves the supercell charged. The DFT code adds 0.56 eV for its periodic images, with the electrons' permittivity of 4.2 that it gives in PBEsol+U.", "The remaining notes are on the crystal's structure and ground state.", "The crystal's relaxation began in space group Fd-3m with 14 atoms in the primitive cell, and didn't keep that symmetry."]}, "run_times": {"this_property": ["r²SCAN+U single point, 2 runs (28 atoms, spin-polarised): 18 s (54 k-points) and 26 s (72 k-points) on 16 vCPUs (AMD EPYC).", "PBEsol+U DFPT permittivity and Born charges with their ground state (28 atoms, 96 k-points, 384-point k-mesh for the field's response in a reduced basis, spin-polarised): 5.4 min on 16 vCPUs (AMD EPYC).", "pydefect, image-charge correction: 2 s on 4 vCPUs (Intel Xeon).", "r²SCAN+U ΔSCF core-level binding energy from a ground state and a core-hole run (56 atoms, 3×3×3 k-mesh, spin-polarised): 3.0 min on 16 vCPUs (AMD EPYC).", "r²SCAN single point (28 atoms, 54 k-points, spin-polarised): 14 s on 16 vCPUs (AMD EPYC).", "r²SCAN ΔSCF core-level binding energy from a ground state and a core-hole run (56 atoms, 36 k-points, spin-polarised): 2.7 min on 16 vCPUs (AMD EPYC).", "Together these used 3.2 vCPU-hours."]}}